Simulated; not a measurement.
{"formula": "Ba4Sb2O", "space_group": "P2_1/m", "property": "refractive index and optical absorption", "method": {"name": "r²SCAN+rVV10 by independent particles, moved to HSE06's gap, without excitons, local fields, phonons or spin–orbit coupling", "program": "dft", "known_error": "In our tests on 54 crystals with direct gaps over 1.2 eV, it missed the refractive index measured below the gap by 3% on average, while Abbe numbers were about a quarter too high, and absorption near the edge was often only half the measured."}, "notes": ["If p, d or f levels of Sb form a band edge, spin–orbit coupling mixes them, which can brighten a weak or forbidden transition, though not one that parity forbids, and can shrink the spread between polarisations.", "The onsets share the error of HSE06's gap. In our tests on 150 semiconductors to which it gave 1 to 4 eV, HSE06 missed the measured gap by 0.3 eV on average, and was up to about 1 eV too narrow in ionic ones.", "The remaining notes are on the crystal's structure and ground state.", "Without spin–orbit coupling, a narrow gap in r²SCAN+rVV10 of a compound of Sb, Te, Hg or Tl can be too wide as well as too narrow.", "With spin–orbit coupling a gap in r²SCAN+rVV10 is usually too narrow, so it needn't be nearer the real one than the gap without."], "caution": "Some of these results are doubtful; see the notes after them.", "structure": {"cell": {"a": 7.247, "b": 7.553, "c": 10.322, "beta": 111.2}, "sites": [["Ba", "2e", 0.0828, 0.25, 0.3531], ["Ba", "2e", 0.1272, 0.25, 0.9477], ["Ba", "4f", 0.4819, 0.5012, 0.7318], ["Sb", "2e", 0.7026, 0.25, 0.0406], ["Sb", "2e", 0.8019, 0.25, 0.5843], ["O", "2e", 0.2955, 0.25, 0.211]], "relaxed_in": "r²SCAN+rVV10", "starting_structure": "a calculated one from the Alexandria database"}, "values": {"refractive_index_at_long_wavelengths": 2.85, "electronic_permittivity": 8.14, "refractive_index_at_589_nm": 3.7, "refractive_index_at_589_nm_by_polarisation": {"at 19° from c": 3.51, "along b": 3.61, "at 40° from a": 3.97}, "birefringence_at_long_wavelengths": 0.092, "birefringence_at_589_nm": 0.461, "abbe_number": null, "onset_of_direct_absorption_at_1_per_μm_eV": 1.5, "onset_above_band_gap_eV": 0.06, "onset_of_direct_absorption_at_10_per_μm_eV": 1.97, "direct_absorption_at_589_nm_per_μm": 17, "efficiency_of_an_ideal_solar_cell_0.5_μm_thick_by_direct_absorption_percent": 30.1}, "ground_state": {"method": "r²SCAN+rVV10", "program": "dft", "energy_above_hull_meV_per_atom": 63, "magnetic_order": "none"}, "notes_on_the_results": {"notes": ["Every transition is moved up by 0.22 eV, which makes the least direct gap 1.49 eV, as in HSE06. The band gap in HSE06 is 1.43 eV, and without phonons nothing is absorbed between the two.", "The transition across r²SCAN+rVV10's least direct gap, at Γ, is weak: its Kane energy 2|p|²/m is 0.11 eV, as a mean over polarisations. The first transition at that point whose mean Kane energy is 1 eV or more lies 0.09 eV higher.", "Some polarisation reaches 1 per μm at 1.49 eV, and at 1.71 eV all of them do, a spread of 0.22 eV. The first polarisation lies at 9° from c and the last at 10° from a, 88° apart.", "Up to 8 eV, the mean ε₂, smoothed by 0.1 eV, has peaks of 11 at 2.7 eV and 7.1 at 4.8 eV.", "Light of 589 nm lies above the direct gap, so the index there is the real part of a complex one, which we haven't tested and which can change fast with the wavelength. The mean index doesn't rise from 656 nm to 486, where it is 3.60 and 3.38, so it has no Abbe number.", "Sunlight (AM1.5G) offers 31.5 mA/cm² above the band gap of 1.43 eV, of which a film 500 nm thick on a mirror, with no reflection at its front, absorbs 28.8 by direct transitions. With only the radiative loss of a perfect absorber with that gap, a film's efficiency would be 30.1%.", "Spin–orbit coupling, which is left out, narrows the least direct gap by 0.15 eV, and may move the onsets by as much.", "The remaining notes are on the crystal's structure and ground state.", "The crystal lies 63 meV per atom above another structure of this formula, one built by analogy with a form of Ba₄Bi₂O, in space group I4mm.", "Another structure of this formula, one from the Materials Project in space group I4/mmm, lies 59 meV per atom below the crystal."]}, "run_times": {"this_property": ["HSE06 single point with band energies (14 atoms, 30 k-points, bands at 6 k-points): 24 s on 32 vCPUs (AMD EPYC).", "r²SCAN+rVV10 single point with independent-particle optics (14 atoms, 36 k-points, 205 bands, k·p interpolation between the k-points): 71 s on 4 vCPUs (AMD EPYC).", "r²SCAN+rVV10 single point with independent-particle optics (14 atoms, 36 k-points, 1 k-point for the optics, 65 empty bands): 46 s on 4 vCPUs (AMD EPYC).", "Together these used 21 vCPU-minutes."]}}